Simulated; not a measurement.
{"formula": "ZnIn4Ga", "space_group": "I422", "property": "surface energy and work function", "of": {"face": "(1 1 0)", "termination": "half a plane of In, with In at 1.55 Å beneath it as cut"}, "method": {"name": "r²SCAN on a slab", "program": "dft", "known_error": "In our r²SCAN tests, work functions were 0.2 eV too low on average and up to 0.7 (37 faces of 16 crystals), and five elements' mean surface energies within 21% of measurement; compounds' are untested."}, "notes": ["The surface stress is rough: in our test on one face of a metal, it went from 0.8 to 1.9 N/m with the mesh and the thickness.", "The cut leaves half of one plane on each side, and a face that ends in a whole plane can have very different values.", "The cut breaks 21.7 In–In (3.09 to 3.54 Å), 7.2 In–Ga (3.00 Å) and 7.2 Zn–In (3.00 Å) bonds per nm², for the two new faces together.", "The slab is bare and stoichiometric. A learned potential (PET-OMat) chose its cut and starting positions, from which r²SCAN relaxed it. A reconstruction may have been missed, and no other thickness was tried."], "structure": {"cell": {"a": 7.047, "c": 5.557}, "sites": [["Zn", "2a", 0, 0, 0], ["In", "8j", 0.1552, 0.6552, 0.25], ["Ga", "2b", 0, 0, 0.5]], "relaxed_in": "r²SCAN", "starting_structure": "a calculated one from the Alexandria database", "slab": {"atoms": 36, "thickness_A": 14.9, "surface_cell": {"a": 5.56, "b": 9.97, "gamma": 90.0}}}, "values": {"surface_energy_J_per_m2": 0.45, "work_function_eV": 4.05, "tensile_surface_stress_averaged_over_directions_N_per_m": 0.7, "outer_atoms_move_out_from_slab_middle_A": {"In": -0.37}}, "ground_state": {"method": "r²SCAN", "program": "dft", "energy_above_hull_meV_per_atom": 59, "magnetic_order": "none"}, "notes_on_the_results": {"notes": ["Another cut of this face gives 0.4 J/m², as the mean of its two sides.", "Another cut of this face gives 0.45 J/m², as the mean of its two sides."]}, "run_times": {"this_property": ["The learned potential PET-OMat, first guess at the structure, which DFT may not use (6 atoms): 13 s on 4 vCPUs (AMD EPYC).", "The learned potential PET-OMat, screening and relaxations of candidate slabs, 3 runs (at most 112 atoms): from 54 s (1 face) to 4.8 min (13 faces) on 16 vCPUs (AMD EPYC), summing to 6.6 min.", "r²SCAN relaxation in a fixed cell, 8 runs (cell with vacuum): from 59 s (18 atoms, 49 k-points, 4 steps) to 4.8 min (48 atoms, 30 k-points, 6 steps) on 16 vCPUs, summing to 18 min.", "r²SCAN single point, 13 runs: from 55 s (18 atoms, 100 k-points, cell with vacuum) to 3.7 min (48 atoms, 50 k-points, cell with vacuum) on 16 vCPUs, summing to 25 min.", "r²SCAN single point, 3 runs (6 atoms): from 1.8 min (1,400 k-points) to 2.8 min (1,520 k-points) on 4 vCPUs (Intel Xeon), summing to 6.4 min.", "Together these used 14 vCPU-hours.", "These runs were for 8 cuts of its faces together."]}}